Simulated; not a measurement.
{"formula": "Rb3CaV2O8", "space_group": "C2/m", "property": "relaxed structure and formation energy", "method": {"name": "r²SCAN", "program": "dft", "known_error": "On oxides and halides in our tests, it missed measured formation enthalpies by 0.07 eV per atom and volumes by 1% on average. Its competing phases and elements may have used any of our builds. Put on one zero, their energies agreed within 0.13 meV per atom in nine of ten, but about one magnetic run in fifty ended in another state."}, "notes": ["A learned potential took the relaxation's first steps, and DFT finished it. No distortion of lower symmetry was looked for, except any that an order of spins or orbitals brings, so the crystal may be unstable against one.", "The hull is built from a list of measured and predicted phases of these elements, in the same method. Most of those were relaxed by a learned potential and then loosely by DFT, which in a few left the potential's cell as it was.", "In our tests the cohesive energies of 22 transition metals missed by 0.4 eV per atom on average, and a compound carries its elements' errors in proportion.", "A label such as Rb1 counts that element's sites, in the structure's order.", "The formation energy is relative to bcc Rb, fcc Ca, bcc V and O₂ molecules.", "Our list of phases has no other structure of this formula, so none was compared.", "Its gap is called direct or indirect in the zone of the magnetic cell, which is twice as large as the crystal's primitive cell and folds its bands.", "Where the moments lie on non-metals, the gap in r²SCAN can be far narrower than a hybrid functional's.", "r²SCAN can choose the wrong magnetic order, or give one to a crystal that really has none."], "caution": "Some of these results are doubtful; see the notes after them.", "structure": {"cell": {"a": 10.422, "b": 6.006, "c": 7.77, "beta": 97.32}, "sites": [["Rb", "2a", 0, 0, 0], ["Rb", "4i", 0.3252, 0, 0.3175], ["Ca", "2c", 0, 0, 0.5], ["V", "4i", 0.3528, 0, 0.7579], ["O", "4i", 0.1892, 0, 0.7077], ["O", "4i", 0.3887, 0, 0.9837], ["O", "8j", 0.0858, 0.2683, 0.3287]], "relaxed_in": "r²SCAN", "before_relaxation": {"source": "a calculated one from the Alexandria database", "space_group": "P-3m1", "cell": {"a": 6.147, "c": 8.002}, "sites": [["Rb", "1a", 0, 0, 0], ["Rb", "2d", "1/3", "2/3", 0.3116], ["Ca", "1b", 0, 0, 0.5], ["V", "2d", "1/3", "2/3", 0.7501], ["O", "2d", "1/3", "2/3", 0.9648], ["O", "6i", 0.1784, 0.8216, 0.676]]}}, "values": {"formation_energy_eV_per_atom": -2.512, "energy_above_hull_meV_per_atom": 42, "cohesive_energy_eV_per_atom": 5.11, "band_gap_eV": 1.34, "gap_is_direct": false, "least_direct_gap_eV": 1.36, "density_g_per_cm3": 3.62, "volume_Å3_per_atom": 17.23, "magnetic_order": "antiferromagnetic", "kind_of_order_is_decided_in_this_method": false, "net_moment_μB_per_formula_unit": 0.0, "dimensions_of_bonding": 3, "is_polar": false, "nearest_neighbours_Å": {"V–O": 1.7, "Ca–O": 2.34, "Rb–O": 2.76}, "neighbours": {"Rb1": "10 O (4 at 3.06, 2 at 3.19 and 4 at 3.22 Å)", "Rb2": "9 O at 2.76 to 3.12 Å [1 more O at 3.51 Å]", "Ca": "6 O (4 at 2.34 and 2 at 2.38 Å) [CaO₆ octahedron]", "V": "4 O (1 at 1.70, 2 at 1.71 and 1 at 1.75 Å) [VO₄ tetrahedron]", "O1": "1 V at 1.70 Å, 1 Ca at 2.38 Å and 3 Rb (2 at 3.01 and 1 at 3.19 Å)", "O2": "1 V at 1.75 Å and 3 Rb (1 at 2.76 and 2 at 3.22 Å)", "O3": "1 V at 1.71 Å, 1 Ca at 2.34 Å and 4 Rb at 2.98 to 3.12 Å"}, "shortest_distances_of_other_pairs_Å": {"Rb–V": 3.4, "Rb–Ca": 3.7, "Rb–Rb": 3.93, "Ca–V": 3.96}, "lowest_mixture_of_other_formulas": [{"formula": "Rb4V2O7", "space_group": "C2/m", "share_of_atoms": 0.464, "formation_energy_eV_per_atom": -2.46, "structure_is_by_analogy": true}, {"formula": "RbCa4V3O12", "space_group": "Cc", "share_of_atoms": 0.357, "formation_energy_eV_per_atom": -3.011, "structure_is_by_analogy": true}, {"formula": "Rb3VO4", "space_group": "Pnma", "share_of_atoms": 0.143, "formation_energy_eV_per_atom": -2.35, "structure_is_from": "Alexandria"}, {"formula": "O2", "space_group": "C2/m", "share_of_atoms": 0.036, "formation_energy_eV_per_atom": -0.028, "structure_is_from": "the Materials Project"}], "energy_above_that_mixture_meV_per_atom": 42}, "notes_on_the_results": {"notes": ["The crystal's relaxation began in space group P-3m1 with 14 atoms in the primitive cell, and didn't keep that symmetry.", "Through its 6 O, Ca shares corners with 6 V. Through its 4 O, V shares corners with 3 Ca. That count leaves out Rb.", "The magnetic order is undecided, since the lowest states are too close to rank with confidence.", "The gap depends on the order: in r²SCAN and on the same k-points, another state, with a net moment of 1.0 μB per formula unit, has a gap that is 0.16 eV narrower.", "Against the structure on which the magnetic orders were first compared, the lowest one's relaxation strains the crystal by up to 7.5% and shifts atoms by up to 0.59 Å."]}, "run_times": {"relaxation_and_ground_state": ["The learned potential PET-OMat, first guess at the structure, which DFT may not use (14 atoms): 12 s on 4 vCPUs (AMD EPYC).", "r²SCAN single point, 5 runs (14 atoms): from 11 s (100 k-points, light settings) to 28 s (100 k-points, spin-polarised, light settings) on 4 vCPUs (Intel Xeon), summing to 93 s.", "r²SCAN single point, 13 runs (spin-polarised): from 9 s (14 atoms, 192 k-points, light settings) to 3.1 min (56 atoms, 48 k-points, light settings) on 16 vCPUs, summing to 7.3 min.", "r²SCAN relaxation, 4 runs (spin-polarised): from 9 s (14 atoms, 144 k-points, 5 steps) to 5.7 min (56 atoms, 36 k-points, 13 steps) on 16 vCPUs (Intel Xeon), summing to 7.3 min.", "r²SCAN single point, 2 runs (28 atoms, 72 k-points, spin-polarised, light settings): 3.1 to 3.5 min each on 16 vCPUs (Intel Xeon).", "r²SCAN single point with band energies, 2 runs (28 atoms, 72 k-points, spin-polarised): 15 s (bands at 34 k-points) and 42 s (bands at 62 k-points) on 16 vCPUs.", "Together these used 6.0 vCPU-hours."]}}